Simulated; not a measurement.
{"property": "binding energies and charge levels of a defect pair", "host": "zinc-blende GaP", "formula": "GaP", "space_group": "F-43m", "defect": "O on a site of P next to a vacancy of Ga", "symbol": "O_P–v_Ga", "method": "The defects' values and the gaps are calculated by DFT, and not measured. The main ones are the hybrid HSE06's, with r²SCAN's beside them where those were obtained. The program is the DFT code (and for some runs version 0.2.0), a plane-wave PAW code, at 420 eV, with one mean-value k-point in each supercell. In every functional the cell is held at r²SCAN's lattice, and the host's sites and the distances between them are r²SCAN's. At each charge r²SCAN relaxed many starts in the small cell (sites, bonds made or broken, spins and random moves), and the best of those in the main cell. HSE06 then relaxed the best few at the charges that might be stable, with further starts where a carrier might settle on one atom. In the main cell the lowest states' energies add r²SCAN's change from that k-point to a 2×2×2 mesh. Charged cells have Kumagai and Oba's correction (Phys. Rev. B 89, 195205), by our own code, with the static permittivity. Band edges are the perfect crystal's in the same functional, a hybrid's from a coarse mesh plus r²SCAN's change to a fine one, and they aren't shifted to the measured gap. As a check of the size, r²SCAN's lowest structures were relaxed again in the large cell. There is no spin–orbit coupling, dispersion term or vibrational energy. Each run's spin is collinear and fixed. Open shells with no net spin were tried only on dangling bonds in a covalent crystal, or where some moments had turned over by themselves. Holes on separate anions were mostly tried only with parallel spins, so their net spin is undecided.", "known_error": "Against 60 measured levels of pairs, most of them in Si and none a deep one in an oxide, this method's HSE06 missed by 0.09 eV on average and by at most 0.42, so close levels or spins may be in the wrong order, and 14 of the 60 came out metastable or at or beyond a band's edge. Against 18 measured binding energies HSE06 missed by 0.21 eV on average and by at most 0.74, nearly always binding too strongly. Other functionals' values weren't checked against measurements. Levels in wide-gap oxides and nitrides are probably less sure, since they move with the share of exact exchange. The large cell moved about 95% of r²SCAN's levels and bindings by 0.09 eV or less, though it tends to move a layered host's further. Searching 61 defects again, with three times the random moves, found a lower state in HSE06 for 5 of them, by 0.2 to 0.5 eV, and at 7 of 183 stable charges.", "definitions": "The two parts are nearest neighbours of their kinds of site, and an interstitial lies beside its partner or on an atom beside it. A binding energy is the separate parts' energy less the pair's, so it's positive where they attract. At a fixed charge the parts share it in the cheapest way that their counted states allow, which may leave a hole (h⁺) or an electron (e⁻) to the crystal. At a given Fermi level each has its own stable charge, and electrons come and go at that level. A neutral defect is the lowest of its neutral state and its charged ones with their carriers given to the crystal, at the band's edge or self-trapped. Each charge has the lowest sites, shape and spin that were found for it, so a level may join states on unlike sites. Levels are thermodynamic. Stable charges, structures and unlabelled values are HSE06's. A level at or just beyond an edge is of a localised state, and may lie inside the real gap, above all where HSE06's is too narrow. Another functional's values are for the same charges, from its own valence band, and may lie outside its own gap. They're left out where no such state was obtained in it, or its lowest isn't counted. A state isn't counted if a carrier has over 30% of its weight spread on the far half of the atoms, so shallow, hydrogen-like levels are missing, and such a donor or acceptor shows as charged across the gap. Nor is one in which the host breaks down at an extreme charge, by joining its anions with more holes than the parts bring or by further atoms leaving their sites, though most that have a milder charge's shape do count, as do most pairs with v_O at +2. Such states weren't searched in full. A state's energy is its cell's less the perfect cell's, with its electrons exchanged at the valence band's top and no reservoir for its atoms. Its nearest atoms are in Å from its middle. An atom's moment is the spin in its share of the cell, which can be a neighbour's dangling bond's. A small v is a vacancy.", "notes_with_values_in_HSE06_unless_they_name_another_method": ["Some of these results are doubtful; see the notes after them."], "band_gap_eV": {"HSE06": 2.24, "r2SCAN": 1.84}, "binding_energies": {"at_fixed_charge": [{"reaction": "O_P(+1) + v_Ga(-1) → O_P–v_Ga(0)", "binding_eV": {"HSE06": 1.88, "r2SCAN": 1.81, "r2SCAN_in_the_large_cell": 1.83}}, {"reaction": "O_P(+1) + v_Ga(-2) → O_P–v_Ga(-1)", "binding_eV": {"HSE06": 2.11, "r2SCAN": 2.08, "r2SCAN_in_the_large_cell": 2.08}}, {"reaction": "O_P(+1) + v_Ga(-3) → O_P–v_Ga(-2)", "binding_eV": {"HSE06": 2.41, "r2SCAN": 2.35, "r2SCAN_in_the_large_cell": 2.35}}], "by_fermi_level_in_HSE06": [{"fermi_level": "the valence band's top", "reaction": "O_P(+1) + v_Ga(0) + e⁻ → O_P–v_Ga(0)", "doubt": "Undecided, since in HSE06 it would move by -1.2 eV with the rearranged states that aren't counted.", "binding_eV": {"HSE06": 1.29}}, {"fermi_level": "mid-gap", "reaction": "O_P(+1) + v_Ga(-3) → O_P–v_Ga(-2)", "binding_eV": {"HSE06": 2.41}}, {"fermi_level": "the conduction band's bottom", "reaction": "O_P(-1) + v_Ga(-3) → O_P–v_Ga(-2) + 2 e⁻", "binding_eV": {"HSE06": 0.8}}], "between_neutral_defects_in_HSE06": {"binding_eV": {"HSE06": 2.68}, "with_their_carriers_in_the_crystal": []}, "further_apart_in_r2SCAN": {"charge": -2, "about": "Some pairings beyond nearest neighbours, on the nearest pair's kinds of site, each relaxed once at its spin, with no search. A negative energy means that it's bound more strongly.", "pairings": [{"sites_apart_Å": 4.52, "energy_above_the_nearest_pair_eV": {"r2SCAN": 1.37}}]}}, "stable_charges_in_HSE06": [0, -1, -2], "charge_transition_levels": [{"transition": "(0/-1)", "above_valence_band_eV": {"HSE06": 0.54, "r2SCAN": 0.35, "r2SCAN_in_the_large_cell": 0.36}, "below_conduction_band_in_HSE06_eV": 1.69}, {"transition": "(-1/-2)", "above_valence_band_eV": {"HSE06": 0.8, "r2SCAN": 0.62, "r2SCAN_in_the_large_cell": 0.63}, "below_conduction_band_in_HSE06_eV": 1.44}], "parts_alone": {"O_P": {"stable_charges_in_HSE06": [1, 0, -1], "charge_transition_levels": [{"transition": "(+1/0)", "above_valence_band_eV": {"HSE06": 1.38, "r2SCAN": 1.05, "r2SCAN_in_the_large_cell": 1.05}, "below_conduction_band_in_HSE06_eV": 0.85}, {"transition": "(0/-1)", "above_valence_band_eV": {"HSE06": 1.48, "r2SCAN": 1.21, "r2SCAN_in_the_large_cell": 1.2}, "below_conduction_band_in_HSE06_eV": 0.76}]}, "v_Ga": {"stable_charges_in_HSE06": [0, -1, -2, -3], "charge_transition_levels": [{"transition": "(0/-1)", "above_valence_band_eV": {"HSE06": 0.58, "r2SCAN": 0.36, "r2SCAN_in_the_large_cell": 0.35}, "below_conduction_band_in_HSE06_eV": 1.65}, {"transition": "(-1/-2)", "above_valence_band_eV": {"HSE06": 0.78, "r2SCAN": 0.61, "r2SCAN_in_the_large_cell": 0.62}, "below_conduction_band_in_HSE06_eV": 1.46}, {"transition": "(-2/-3)", "above_valence_band_eV": {"HSE06": 1.1, "r2SCAN": 0.89, "r2SCAN_in_the_large_cell": 0.9}, "below_conduction_band_in_HSE06_eV": 1.13}]}}, "states": [{"method": "HSE06, with r²SCAN's change to the finer mesh in its energy", "charge": 2, "stable_for_fermi_levels_eV": null, "net_spin_μB": 0, "structure": "One O lies 0.54 Å from a 4-fold site of P, with 3 Ga at 1.98 Å. A 4-fold site of Ga is empty, 2.90 Å from the O.", "energy_eV": {"HSE06": 3977.991}, "of_which_Kumagai_Oba_correction_eV": 0.068}, {"method": "HSE06, with r²SCAN's change to the finer mesh in its energy", "charge": 0, "stable_for_fermi_levels_eV": [0.0, 0.54], "net_spin_μB": 2, "structure": "One O lies 0.54 Å from a 4-fold site of P, with 3 Ga at 1.98 Å. A 4-fold site of Ga is empty, 2.90 Å from the O. Its largest moments, in μB, are 0.46 on P, 0.46 on P and 0.46 on P.", "energy_eV": {"HSE06": 3977.387}, "of_which_Kumagai_Oba_correction_eV": 0, "nearest_atoms": ["O -0.84 0.84 -0.84", "Ga -1.80 -0.60 -1.80", "Ga 0.60 1.80 -1.80", "Ga -1.80 1.80 0.60", "P 2.16 0.40 2.16", "P 2.16 -2.16 -0.40", "P -0.40 -2.16 2.16"]}, {"method": "HSE06, with r²SCAN's change to the finer mesh in its energy", "charge": -1, "stable_for_fermi_levels_eV": [0.54, 0.8], "net_spin_μB": 1, "structure": "One O lies 0.54 Å from a 4-fold site of P, with 3 Ga at 1.98 Å. A 4-fold site of Ga is empty, 2.90 Å from the O. Its largest moments, in μB, are 0.39 on P and 0.27 on P.", "energy_eV": {"HSE06": 3977.93}, "of_which_Kumagai_Oba_correction_eV": 0.2, "nearest_atoms": ["O 0.84 0.84 0.84", "Ga 1.78 1.80 -0.61", "Ga 1.79 -0.61 1.79", "Ga -0.61 1.80 1.78", "P -2.07 0.37 -2.08", "P -2.05 -2.16 0.36", "P 0.38 -2.18 -2.08"]}, {"method": "HSE06, with r²SCAN's change to the finer mesh in its energy", "charge": -2, "stable_for_fermi_levels_eV": [0.8, 2.24], "net_spin_μB": 0, "structure": "One O lies 0.54 Å from a 4-fold site of P, with 3 Ga at 1.98 Å. A 4-fold site of Ga is empty, 2.90 Å from the O.", "energy_eV": {"HSE06": 3978.729}, "of_which_Kumagai_Oba_correction_eV": 0.597, "nearest_atoms": ["O 0.84 0.84 0.84", "Ga 1.77 1.78 -0.63", "Ga 1.78 -0.63 1.78", "Ga -0.63 1.78 1.78", "P -2.07 0.37 -2.07", "P -2.07 -2.07 0.37", "P 0.37 -2.07 -2.07"]}, {"method": "HSE06, with r²SCAN's change to the finer mesh in its energy", "charge": -3, "stable_for_fermi_levels_eV": null, "net_spin_μB": 1, "structure": "One O lies 0.51 Å from a 4-fold site of P, with 3 Ga at 1.96 Å. A 4-fold site of Ga is empty, 2.87 Å from the O. No atom near it has a moment of 0.1 μB.", "energy_eV": {"HSE06": 3981.38}, "of_which_Kumagai_Oba_correction_eV": 1.167}], "search": {"charges_tried": [-4, -3, -2, -1, 0, 1, 2, 3, 4], "r2SCAN_relaxations_in_the_small_cell": 418, "r2SCAN_relaxations_in_the_main_cell": 81, "HSE06_relaxations": 6}, "host_crystal": {"lattice": "relaxed in r²SCAN", "primitive_cell_Å": ["2.7255 -2.7255 0.0000", "-2.7255 0.0000 -2.7255", "2.7255 2.7255 0.0000"], "atoms_Å": ["Ga 0.0000 0.0000 0.0000", "P 1.3628 -1.3628 -1.3627"], "static_permittivity_in_r2SCAN_xx_yy_zz": [11.4, 11.4, 11.4], "supercells": {"small": {"atoms": 64, "nearest_image_Å": 10.9}, "main": {"atoms": 216, "nearest_image_Å": 16.4, "matrix": [[-3, -6, -3], [-3, 0, 3], [-3, 0, -3]], "k_point": [0.23, -0.23, -0.25]}, "large": {"atoms": 512, "nearest_image_Å": 21.8}}}, "notes_on_the_results": {"notes_with_values_in_HSE06_unless_they_name_another_method": ["v_Ga(0) has another spin within 0.1 eV, so its spin is undecided.", "In r²SCAN, at some Fermi levels, the atoms of v_Ga are lower as another defect of charge +3, which isn't counted. There: One P lies on a 4-fold site of Ga, with 3 P at 2.26 Å. A 4-fold site of P is empty, 2.29 Å from the P.", "v_Ga(+2) has a state in which atoms of the host have joined or left their sites to take the further holes, which isn't counted. It would lie under the less positive charges for a Fermi level below 0.35 eV.", "v_Ga(+3) has a state in which atoms of the host have joined or left their sites to take the further holes, which isn't counted. It would lie under the less positive charges for a Fermi level below 0.40 eV."]}, "run_times": ["search of many r²SCAN relaxations, four at a time, in the small cell, 14 runs (63 to 64 atoms): 602 to 2,086 s each on 16 vCPUs (AMD EPYC).", "r²SCAN relaxation, in the main cell, 83 runs: 4 to 12 s each on one H100.", "HSE06 band edges, in the primitive cell (2 atoms): 6 s on 32 vCPUs (AMD EPYC).", "r²SCAN band edges, in the primitive cell, 2 runs (2 atoms): 5 to 24 s each on 32 vCPUs (AMD EPYC).", "HSE06 relaxation, in the main cell, 7 runs: 10 to 38 s each on one H100.", "r²SCAN single point, in the main cell on 2×2×2 k-points, 18 runs: 7 to 13 s each on one H100.", "r²SCAN single point, in the main cell, 5 runs: 4 to 6 s each on one H100.", "r²SCAN relaxation, in the large cell, 4 runs: 11 to 27 s each on one H100."]}